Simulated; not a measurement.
{"formula": "AgBiCr2O8", "space_group": "I-4", "property": "Seebeck coefficient against doping and temperature", "of": {"carriers": "electrons"}, "method": {"name": "Boltzmann equation at a constant relaxation time, on HSE06's bands with spin–orbit coupling, as our own script fitted them to its levels and r²SCAN's", "program": "The DFT code and BoltzTraP2 26.3.1"}, "notes": ["BoltzTraP2 interpolated the bands from 189 k-points that symmetry leaves distinct, and misses further points near the edges by about 1 meV.", "Each mass is that of one parabolic band with as many electrons and the same conductivity or Seebeck coefficient.", "The values without an axis are for grains of all orientations side by side.", "While one sign of carrier conducts, the coefficient depends on how the relaxation time changes with energy, and not on its length. The second set of values has scattering in proportion to the density of states, which in doped crystals missed measurements by more, nearly always falling short, and sometimes had the wrong sign.", "Doping only moves the Fermi level in the static crystal's bands, which is crude at 10²¹ per cm³. Phonon drag and polarons are left out, and whether the crystal can be so doped or so heated isn't calculated.", "The remaining notes are on the crystal's structure and ground state.", "The gap in r²SCAN is typically 20 to 30% too narrow, by our tests.", "With spin–orbit coupling a gap in r²SCAN is usually too narrow, so it needn't be nearer the real one than the gap without."], "caution": "Some of these results are doubtful; see the notes after them.", "structure": {"cell": {"a": 5.069, "c": 11.626}, "sites": [["Ag", "2a", 0, 0, 0], ["Bi", "2c", 0, 0.5, 0.25], ["Cr", "2b", 0, 0, 0.5], ["Cr", "2d", 0, 0.5, 0.75], ["O", "8g", 0.1232, 0.2398, 0.4201], ["O", "8g", 0.1295, 0.7435, 0.8259]], "relaxed_in": "r²SCAN", "starting_structure": "a measured one from the Crystallography Open Database"}, "values": {"net_doping_per_cm3": [1e+18, 1e+19, 1e+20, 1e+21], "seebeck_coefficient_microvolt_per_K": {"300 K": [-645, -448, -258, -104], "600 K": [-739, -541, -344, -156], "900 K": [-776, -578, -380, -183]}, "seebeck_coefficient_with_scattering_by_density_of_states_microvolt_per_K": {"300 K": [-568, -370, -184, -68], "600 K": [-680, -482, -288, -121], "900 K": [-735, -537, -340, -155]}, "seebeck_coefficient_by_axis_microvolt_per_K": {"a": {"300 K": [-651, -454, -264, -107], "600 K": [-743, -545, -348, -158], "900 K": [-779, -581, -382, -186]}, "c": {"300 K": [-613, -415, -224, -83], "600 K": [-710, -512, -316, -137], "900 K": [-754, -555, -358, -165]}}, "conductivity_over_relaxation_time_1e18_per_ohm_m_s": {"300 K": [0.016, 0.16, 1.5, 14], "600 K": [0.014, 0.14, 1.4, 13], "900 K": [0.012, 0.12, 1.2, 11]}, "conductivity_over_relaxation_time_by_axis_1e18_per_ohm_m_s": {"a": {"300 K": [0.02, 0.2, 2.0, 19], "600 K": [0.018, 0.18, 1.8, 17], "900 K": [0.016, 0.16, 1.6, 15]}, "c": {"300 K": [0.0077, 0.076, 0.71, 4.6], "600 K": [0.0051, 0.051, 0.49, 4.0], "900 K": [0.0039, 0.039, 0.39, 3.4]}}, "fermi_level_above_the_conduction_band_bottom_eV": {"300 K": [-0.13, -0.07, 0.0, 0.1], "600 K": [-0.32, -0.2, -0.07, 0.07], "900 K": [-0.53, -0.35, -0.17, 0.04]}, "conductivity_mass_in_electron_masses": {"300 K": [1.8, 1.8, 1.8, 2.0], "600 K": [2.1, 2.1, 2.1, 2.2], "900 K": [2.4, 2.4, 2.4, 2.5]}, "seebeck_mass_in_electron_masses": {"300 K": [3.2, 3.3, 3.4, 3.8], "600 K": [3.4, 3.4, 3.4, 3.2], "900 K": [3.0, 3.0, 3.0, 2.8]}, "highest_power_factor_over_relaxation_time_1e10_W_per_m_K2_s": {"300 K": 16, "600 K": 31, "900 K": 37}, "doping_at_that_power_factor_per_cm3": {"300 K": 7e+20, "600 K": 9e+20, "900 K": 1e+21}, "seebeck_coefficient_at_that_power_factor_microvolt_per_K": {"300 K": -127, "600 K": -168, "900 K": -183}, "gap_of_these_bands_eV": 2.28}, "ground_state": {"method": "r²SCAN", "program": "dft", "energy_above_hull_meV_per_atom": 0, "magnetic_order": "none"}, "notes_on_the_results": {"notes": ["The bands are r²SCAN's, corrected by a fit to HSE06's own levels at 38 k-points. Near the edges the fit misses a point that is left out of it by about 3 meV, on average.", "The bands have a gap of 2.28 eV, against a gap of 1.36 eV in r²SCAN with spin–orbit coupling.", "Within 0.3 eV of their bottom, the conduction bands have minima at a point near k = (0.01, 0.43, 0.01) (4 valleys, with one spin). Here k is in the reciprocal axes of the conventional cell. Valleys with a barrier of under 15 meV between them count as one. Where the coupling parts the spins, a valley that is named for a point may lie beside it.", "The highest power factor is sought among the dopings of 10¹⁷ to 10²¹ per cm³ that give the coefficient the carriers' own sign, and leave the Fermi level within 0.5 eV of the gap. At 900 K it is still rising at one of those limits."], "on_the_method": {"known_error": "In our only tests with gaps over 1 eV in r²SCAN, on three oxides and TiCoSb, whose gaps reach 2.2 eV, it fell short of all 14 measured coefficients, typically by a third."}}, "run_times": {"this_property": ["r²SCAN+SOC single point with band energies, 6 runs (12 atoms, 75 k-points): from 11 s (bands at 8 k-points) to 40 s (bands at 82 k-points) on 16 vCPUs (AMD EPYC), summing to 2.2 min.", "Gaussian-process model of a hybrid's correction to the bands, 3 runs: 2 to 3 s each on 4 vCPUs (AMD EPYC), summing to 7 s.", "HSE06+SOC single point with band energies, 2 runs (12 atoms, 32 k-points, light settings): 2.4 min (bands at 12 k-points) and 3.1 min (bands at 18 k-points) on 16 vCPUs (AMD EPYC).", "BoltzTraP2, band interpolation and Boltzmann transport (12 atoms, 20 bands, 189 irreducible k-points): 14 s on 4 vCPUs (AMD EPYC).", "BoltzTraP2, band interpolation and search for valleys (12 atoms, 20 bands, 189 irreducible k-points): 5 s on 4 vCPUs (AMD EPYC).", "Together these used 2.1 vCPU-hours."]}}